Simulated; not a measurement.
{"formula": "Fe5Co4Ge", "space_group": "C2/m", "property": "Bader charges", "method": {"name": "r²SCAN, with Bader's analysis of the density", "program": "our DFT code", "known_error": "In our tests on over 100 crystals, our DFT code's and VASP's mean charges of an element differed by 0.01 e in the median, and by about 0.3 e at most, in perchlorates, where our DFT code's match a calculation with all the electrons."}, "notes": ["Sites are numbered by element in the order of the structure's list, and are given only where an element's atoms differ by 0.05 e or more.", "A Bader charge is not an oxidation state: in a salt it's usually smaller, and in an alloy it also counts how the atoms share the space.", "Our own script averages the atoms' charges, and gives any maximum of the density on a bond between two like atoms of a non-metal or metalloid to those atoms.", "Electrons between the atoms, as in an electride, count as an atom's unless the density has a maximum there.", "The remaining notes are on the crystal's structure and ground state.", "r²SCAN puts the magnetic metals Cr, Fe and Co too low in energy beside many of their compounds, so one that has been made can seem unstable, most of all where that element is among its competing phases.", "r²SCAN can give a metal moments that are too large, or that the real one lacks, and can choose the wrong order."], "values": {"mean_charges_e": {"Fe": 0.22, "Co": -0.22, "Ge": -0.24}, "charges_of_unlike_sites_e": {"Fe1": 0.01, "Fe2": 0.28, "Fe3": 0.28}, "mean_basin_volumes_Å3": {"Fe": 10.9, "Co": 11.7, "Ge": 13.9}}, "structure": {"cell": {"a": 12.084, "b": 4.011, "c": 4.954, "beta": 105.95}, "sites": [["Fe", "2a", 0, 0, 0], ["Fe", "4i", 0.1989, 0, 0.301], ["Fe", "4i", 0.3996, 0, 0.1043], ["Co", "4i", 0.2033, 0, 0.8045], ["Co", "4i", 0.3976, 0, 0.6031], ["Ge", "2c", 0, 0, 0.5]], "relaxed_in": "r²SCAN", "starting_structure": "a calculated one from the Alexandria database"}, "ground_state": {"method": "r²SCAN", "program": "our DFT code", "energy_above_hull_meV_per_atom": 13, "magnetic_order": "ferromagnetic"}, "run_times": {"this_property": ["Our DFT code, r²SCAN single point with Bader charges (10 atoms, 800 k-points, spin-polarised): 84 s on 16 vCPUs (AMD EPYC)."]}}